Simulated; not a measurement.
{"formula": "SrAu9Sn2", "space_group": "R-3m", "property": "Mössbauer parameters", "of": {"nucleus": "197Au"}, "method": {"name": "r²SCAN", "program": "dft", "known_error": "Those of linear gold(I) were 11 to 38% too small, and those of square-planar gold(III) up to 1.9 mm/s off, most of all where the measured one is near zero."}, "notes": ["Spin–orbit coupling is left out, which can move the gradients at and beside Au and Sn. In our tests it moved some heavy elements' by next to nothing, and Bi's in Bi₂Se₃ by over half.", "Where the asymmetry is near 1, the signs and Vzz's axis say little."], "structure": {"cell": {"a": 5.685, "c": 27.405}, "sites": [["Sr", "3a", 0, 0, 0], ["Au", "3b", 0, 0, 0.5], ["Au", "6c", 0, 0, 0.3331], ["Au", "18h", 0.1665, 0.8335, 0.2503], ["Sn", "6c", 0, 0, 0.1594]], "relaxed_in": "r²SCAN", "starting_structure": "a calculated one from the Alexandria database"}, "values": {"sites": {"Au1": {"isomer_shift_mm_per_s": null, "quadrupole_splitting_mm_per_s": -2.52, "Vzz_1e21_V_per_m2": -23.8, "asymmetry": 0.0, "Vzz_axis": "along c"}, "Au2": {"isomer_shift_mm_per_s": null, "quadrupole_splitting_mm_per_s": -2.57, "Vzz_1e21_V_per_m2": -24.2, "asymmetry": 0.01, "Vzz_axis": "along c"}, "Au3": {"isomer_shift_mm_per_s": null, "quadrupole_splitting_mm_per_s": -2.46, "Vzz_1e21_V_per_m2": -20.7, "asymmetry": 0.87}}}, "ground_state": {"method": "r²SCAN", "program": "dft", "energy_above_hull_meV_per_atom": 74, "magnetic_order": "none"}, "notes_on_the_results": {"notes": ["The parameters are for atoms at rest. Velocities are for the γ ray of 77.3 keV. The splitting has the sign of eQVzz, for the ground level's tabulated quadrupole moment Q of +547 mb (Stone, IAEA, INDC(NDS)-0833, 2021). A site's number counts its element's sites in the structure's order.", "At Au1 the isomer shift comes out as +0.58 mm/s.", "At Au2 the isomer shift comes out as +1.86 mm/s.", "At Au3 the isomer shift comes out as +0.86 mm/s.", "By Löwdin's projections in the DFT code, Au1's d orbitals hold 9.73 electrons, and dxy + dx²−y² − (dxz + dyz)/2 − dz² is 0.00, with z along the axis of Vzz; Au2's d orbitals hold 9.73 electrons, and dxy + dx²−y² − (dxz + dyz)/2 − dz² is +0.04, with z along the axis of Vzz; Au3's d orbitals hold 9.73 electrons, and dxy + dx²−y² − (dxz + dyz)/2 − dz² is +0.03, with z along the axis of Vzz. These counts move charge from anions to cations, so they compare only between sites with like neighbours, and to about 0.03 electron. A positive imbalance makes Vzz more positive, but uneven p orbitals, which aren't counted, often outweigh it.", "The isomer shift is against a source in Pt, from the density at the nucleus by a straight line that is fitted to the measured shifts of 12 sites. It misses those by nearly a fifth of their range, so the shift isn't given as a value.", "The remaining notes are on the crystal's structure and ground state.", "The crystal's relaxation began in space group C2/m with 12 atoms in the primitive cell, and ended within 0.03 Å of the higher symmetry of space group R-3m."]}, "run_times": {"this_property": ["r²SCAN single point with electric field gradients (12 atoms, 726 k-points): 2.7 min on 16 vCPUs (Intel Xeon).", "r²SCAN single point with electric field gradients on a coarser k-mesh as a check (12 atoms, 375 k-points): 2.5 min on 4 vCPUs (Intel Xeon).", "r²SCAN single point (12 atoms, 375 k-points): 19 s on 16 vCPUs (AMD EPYC).", "Together these used 59 vCPU-minutes."]}}